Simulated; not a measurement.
{"formula": "Ba2ScNpS6", "space_group": "P2_1/c", "property": "band gap", "method": {"name": "HSE06, without phonons or spin–orbit coupling", "program": "dft", "known_error": "We have no test on such magnets, and in our tests on four magnetic dioxides of actinides HSE06 missed the measured gap by 0.3 eV on average."}, "notes": ["Whether the gap is direct is judged in the zone of the magnetic cell, which is twice as large as the crystal's primitive cell and folds its bands.", "Spin–orbit coupling, which is left out, splits a partly filled f shell, and may change this gap markedly.", "The remaining notes are on the crystal's structure and ground state.", "A partly filled 5f shell has several states in r²SCAN, and a calculation can end in one that is up to 0.1 eV per atom above the lowest, with another gap and another ranking of the magnetic orders.", "The ground state's moments on neptunium are the spins alone, without the orbital moments that spin–orbit coupling brings. The real moments on neptunium, and their order, may be quite different, or they may vanish.", "r²SCAN puts the filled 5f levels of neptunium too high and the empty ones too low, so the real gap may be much wider than r²SCAN's.", "r²SCAN+rVV10 can choose the wrong magnetic order, or give one to a crystal that really has none."], "caution": "The crystal's structure or ground state is in some doubt; see the notes after the results.", "values": {"band_gap_eV": 1.5, "gap_type": "indirect", "least_direct_gap_eV": 1.6, "band_gap_with_spin_orbit_eV": null}, "structure": {"cell": {"a": 7.073, "b": 7.186, "c": 12.305, "beta": 124.97}, "sites": [["Ba", "4e", 0.238, 0.0479, 0.7492], ["Sc", "2a", 0, 0, 0], ["Np", "2d", 0.5, 0, 0.5], ["S", "4e", 0.1739, 0.212, 0.4652], ["S", "4e", 0.2534, 0.7092, 0.4645], ["S", "4e", 0.3162, 0.0066, 0.2479]], "relaxed_in": "r²SCAN+rVV10", "starting_structure": "a calculated one from the Alexandria database"}, "ground_state": {"method": "r²SCAN+rVV10", "program": "dft", "energy_above_hull_meV_per_atom": 41, "band_gap_eV": 0.7, "band_gap_with_spin_orbit_eV": 0.54, "magnetic_order": "antiferromagnetic"}, "notes_on_the_results": {"notes": ["HSE06 with spin–orbit coupling isn't set up here for magnets. The change that the coupling makes in r²SCAN+rVV10 would leave a gap of 1.34 eV, but what it does to this partly filled shell there needn't hold in HSE06.", "The remaining notes are on the crystal's structure and ground state.", "The ground state's band edges weren't searched for again with spin–orbit coupling, so its gap with that may be too wide."]}, "run_times": {"this_property": ["HSE06 single point with band energies (40 atoms, 6 k-points, bands at 8 k-points, spin-polarised): 45 min on 32 vCPUs (Intel Xeon).", "PBEsol+U single point, 2 runs (40 atoms, 4 k-points, spin-polarised): 1.7 to 21 min each on 4 vCPUs (Intel Xeon).", "PBEsol+U search for the lowest filling of the orbitals (40 atoms, 4 k-points, spin-polarised, light settings): 3.7 min on 16 vCPUs (AMD EPYC).", "HSE06 single point with band energies, with its SCF unconverged, 2 runs (40 atoms, 6 k-points, bands at 8 k-points, spin-polarised): 7.6 to 15 min each on 32 vCPUs (Intel Xeon).", "Together these used 39 vCPU-hours."]}}